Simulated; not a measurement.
{"formula": "TlCo2S2", "space_group": "I4/mmm", "property": "relaxed structure and formation energy", "method": {"name": "r²SCAN", "program": "our DFT code", "known_error": "On magnetic metals in our tests, it missed measured formation enthalpies by 0.08 eV per atom and volumes by 2% on average. Its competing phases and elements may have used any of our builds. Put on one zero, their energies agreed within 0.13 meV per atom in nine of ten, but about one magnetic run in fifty ended in another state."}, "notes": ["A learned potential took the relaxation's first steps, and DFT finished it. No distortion of lower symmetry was looked for, except any that an order of spins or orbitals brings, so the crystal may be unstable against one.", "The values with spin–orbit coupling rest on a further run, with no atom moved and the spins started along c. All the others leave it out. In our tests on six compounds, our DFT code and VASP differed by 0.01 eV per atom on average in the coupling's effect on the formation energy.", "The hull is built from a list of measured and predicted phases of these elements, in the same method. Most of those were relaxed by a learned potential and then loosely by DFT, which in a few left the potential's cell as it was.", "In our tests the cohesive energies of 22 transition metals missed by 0.4 eV per atom on average, and a compound carries its elements' errors in proportion.", "Without spin–orbit coupling, which lowers free atoms of Tl, Pb, Bi and Po, the cohesive energy is too high.", "The states at the Fermi level are averaged over about 0.1 eV.", "Our list of phases has no other structure of this formula, so none was compared.", "r²SCAN can give a metal moments that are too large, or that the real one lacks, and can choose the wrong order.", "r²SCAN puts the magnetic metals Cr, Fe and Co too low in energy beside many of their compounds, so this crystal's energy above the hull may be too high."], "caution": "Some of these results are doubtful; see the notes after them.", "values": {"formation_energy_eV_per_atom": -0.383, "energy_above_hull_meV_per_atom": 54, "cohesive_energy_eV_per_atom": 3.87, "band_gap_eV": 0.0, "states_at_fermi_level_per_eV_per_atom": 0.39, "unenhanced_sommerfeld_coefficient_mJ_per_K2_per_mol_of_atoms": 0.92, "density_g_per_cm3": 6.81, "volume_Å3_per_atom": 18.83, "magnetic_order": "antiferromagnetic", "kind_of_order_is_decided_in_this_method": true, "net_moment_μB_per_formula_unit": 0.0, "formation_energy_with_spin_orbit_eV_per_atom": -0.353, "band_gap_with_spin_orbit_eV": 0.0, "states_at_fermi_level_with_spin_orbit_per_eV_per_atom": 0.39, "dimensions_of_bonding": 3, "is_polar": false, "nearest_neighbours_Å": {"Co–S": 2.32, "Tl–S": 3.33}, "neighbours": {"Tl": "8 S at 3.33 Å and 4 Tl at 3.66 Å [TlS₈ cube]", "Co": "4 S at 2.32 Å and 4 Co at 2.58 Å [CoS₄ tetrahedron, angles 104 to 112°]", "S": "4 Co at 2.32 Å and 4 Tl at 3.33 Å"}, "shortest_distances_of_other_pairs_Å": {"Tl–Co": 3.97}, "lowest_mixture_of_other_formulas": [{"formula": "CoS", "space_group": "F-43m", "share_of_atoms": 0.6, "formation_energy_eV_per_atom": -0.51, "structure_is_from": "our own calculations"}, {"formula": "Tl2S", "space_group": "P3", "share_of_atoms": 0.3, "formation_energy_eV_per_atom": -0.436, "structure_is_from": "the Materials Project"}, {"formula": "Co", "share_of_atoms": 0.1}], "energy_above_that_mixture_meV_per_atom": 54}, "measured": ["Measured at an unlisted temperature: a = 3.741 Å and c = 12.956 Å (Monatshefte für Chemie 109, 1049, 1978; COD 1524706). The relaxed volume is 3.9% larger. In the measured cell, the relaxed fractional coordinates put every atom within 0.06 Å of its measured place. One Co atom's 4 nearest Co in the measured crystal lie at a mean of 2.65 Å, and in the relaxed one the same atoms lie at a mean of 2.59 Å. Either the calculation or the measurement may be at fault, since published coordinates are often much less sure than the cell.", "The measured magnetic order is ferromagnetic, at low temperature (quoted by Taskesen et al., Chemistry of Materials, 2025).", "The measured net moment is 1.64 μB per formula unit, from the saturation magnetisation (from a paper on the web site aminer.cn).", "The measured Curie temperature is 153 K (from a paper on the web site aminer.cn).", "A real order can be non-collinear, or repeat over a longer distance than any of the few arrangements that are calculated.", "A measured moment includes the orbital part, which a calculation without spin–orbit coupling leaves out.", "Measured: net moment 0.328 μB/atom (from the saturation magnetisation).", "Measured: volume 18.13 Å³/atom (diffraction)."], "structure": {"cell": {"a": 3.656, "c": 14.092}, "sites": [["Tl", "2a", 0, 0, 0], ["Co", "4d", 0, 0.5, 0.25], ["S", "4e", 0, 0, 0.3514]], "relaxed_in": "r²SCAN", "before_relaxation": {"source": "a measured one from the Crystallography Open Database", "space_group": "I4/mmm", "cell": {"a": 3.741, "c": 12.956}, "sites": [["Tl", "2a", 0, 0, 0], ["Co", "4d", 0, 0.5, 0.25], ["S", "4e", 0, 0, 0.3474]]}}, "notes_on_the_results": {"notes": ["Its cell's c ends 9% longer than in the measured structure from which it began, which is beyond the usual error.", "Through its 8 S, Tl shares faces with 4 Tl, edges with 4 Tl and 8 Co, and corners with 16 Co. Through its 4 S, Co shares edges with 4 Tl and 4 Co, and corners with 8 Tl and 4 Co (Co–S–Co 104°).", "The formation energy is relative to hcp Tl, ferromagnetic fcc Co (lower in r²SCAN than its usual form) and orthorhombic S₈."]}, "run_times": {"relaxation_and_ground_state": ["Our DFT code, r²SCAN single point, 25 runs: from 8 s (5 atoms, 100 k-points, spin-polarised) to 19 s (10 atoms, 256 k-points, spin-polarised, light settings) on 4 vCPUs (AMD EPYC), summing to 5.2 min.", "Our DFT code, r²SCAN single point, 5 runs (spin-polarised, light settings): from 10 s (10 atoms, 288 k-points) to 14 s (20 atoms, 128 k-points) on 16 vCPUs (AMD EPYC), summing to 59 s.", "Our DFT code, r²SCAN relaxation, 4 runs (5 atoms, 400 k-points, spin-polarised): from 12 s (2 steps) to 37 s (7 steps) on 4 vCPUs (AMD EPYC), summing to 92 s.", "Our DFT code, r²SCAN relaxation, 11 runs (spin-polarised): from 8 s (10 atoms, 196 k-points, 2 steps) to 42 s (20 atoms, 120 k-points, 13 steps) on 16 vCPUs (AMD EPYC), summing to 2.6 min.", "Our DFT code, r²SCAN relaxation (5 atoms, 400 k-points, spin-polarised, 2 steps): 89 s on 4 vCPUs (AMD EPYC).", "Our DFT code, r²SCAN single point (10 atoms, 256 k-points, spin-polarised, light settings): 29 s on 4 vCPUs (AMD EPYC).", "Our DFT code, r²SCAN single point with band energies (10 atoms, 484 k-points, bands at 141 k-points, spin-polarised): 19 s on 16 vCPUs (AMD EPYC).", "Our DFT code, r²SCAN single point with density of states (10 atoms, 98 k-points, 784-point k-mesh for the density of states, spin-polarised): 9 s on 16 vCPUs (AMD EPYC).", "Our DFT code, r²SCAN+SOC single point with density of states (10 atoms, 98 k-points, 784-point k-mesh for the density of states): 79 s on 16 vCPUs (AMD EPYC).", "Together these used 2.0 vCPU-hours."]}}